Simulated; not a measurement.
{"material": "amorphous Ti₅₀Hf₂₅La₂₅ oxide", "nominal_atomic_percent": {"Hf": 8.7, "La": 8.7, "O": 65.22, "Ti": 17.39}, "how_its_cells_were_made": "The learned potential PET-MAD-S 1.6 cooled 6 melts of about 100 atoms (starting temperature 3700 to 4400 K) at 82 to 96 K/ps, with its pressure corrected to DFT's, to 45% of their starting temperature, and then to 300 K in a few ps. VASP, in r²SCAN+rVV10 without spin, then relaxed each glass's atoms and volume at 0 K. Springs kept the hot anions from pairing. So fast a quench leaves more disorder than a real glass has, and the composition may really crystallise or unmix.", "cell": "Number 5 of 5. One cell's values scatter about the glass's.", "atoms_in_the_cell": {"Hf": 9, "La": 8, "O": 64, "Ti": 17}, "structure": {"method": "A learned potential's quench, last relaxed in r²SCAN+rVV10 by our DFT code.", "cubic_cell_side_angstrom": 10.795, "positions_angstrom": {"Hf": [[9.58, 7.98, 2.94], [9.42, 7.29, 10.67], [5.85, 6.5, 9.68], [7.41, 8.99, 8.28], [4.14, 1.82, 2.02], [4.92, 10.08, 10.07], [2.62, 0.83, 4.98], [7.07, 5.24, 7.0], [2.39, 0.13, 8.12]], "La": [[10.15, 10.41, 5.57], [5.27, 2.86, 9.34], [10.15, 3.41, 2.24], [10.39, 10.48, 10.07], [4.12, 7.68, 5.69], [2.42, 7.83, 0.9], [7.92, 0.09, 2.01], [0.29, 3.17, 5.88]], "O": [[6.49, 1.55, 7.52], [1.62, 1.23, 9.62], [7.4, 6.77, 8.29], [8.46, 3.85, 0.57], [0.7, 7.47, 2.44], [6.85, 10.37, 9.85], [6.46, 3.79, 5.56], [1.68, 9.76, 5.1], [1.4, 10.08, 0.97], [9.71, 5.57, 9.62], [3.02, 5.53, 2.44], [6.3, 6.83, 5.89], [1.67, 4.78, 6.94], [3.8, 3.47, 0.82], [6.06, 4.68, 0.08], [10.14, 1.02, 1.44], [8.05, 4.47, 3.08], [5.65, 8.73, 3.98], [4.73, 1.4, 5.28], [9.13, 1.76, 9.5], [3.59, 10.27, 6.45], [2.92, 9.21, 9.38], [0.37, 3.55, 0.06], [5.4, 3.12, 3.02], [8.72, 10.63, 7.72], [3.08, 7.05, 7.66], [3.14, 8.49, 3.18], [0.57, 7.97, 10.15], [5.94, 5.82, 2.32], [8.34, 7.0, 4.31], [9.2, 1.85, 6.22], [0.74, 1.34, 4.12], [7.38, 6.87, 0.16], [0.11, 7.04, 7.45], [5.22, 5.22, 8.21], [2.96, 3.73, 9.32], [6.29, 9.65, 6.49], [8.21, 1.9, 3.43], [4.61, 9.1, 1.04], [2.0, 1.97, 1.59], [2.87, 3.03, 4.48], [1.58, 1.3, 6.69], [0.86, 9.6, 7.89], [0.02, 9.76, 3.24], [0.64, 4.52, 3.93], [10.49, 3.62, 8.2], [9.01, 8.67, 9.35], [4.67, 1.12, 0.24], [9.22, 6.3, 1.72], [5.52, 8.38, 9.02], [4.39, 0.58, 8.5], [3.19, 0.26, 3.08], [10.57, 7.91, 4.88], [8.52, 8.41, 6.48], [2.08, 6.78, 4.82], [1.73, 5.92, 9.26], [9.16, 8.96, 1.18], [4.02, 3.31, 7.13], [4.16, 6.4, 0.08], [7.71, 3.75, 8.47], [9.04, 5.27, 6.38], [4.02, 5.22, 5.2], [8.3, 9.51, 3.9], [5.65, 0.37, 2.54]], "Ti": [[5.27, 0.36, 6.71], [0.87, 0.37, 2.27], [8.31, 1.58, 7.76], [7.21, 8.27, 4.97], [0.28, 5.37, 8.34], [4.6, 9.65, 2.78], [9.18, 3.63, 9.66], [4.54, 5.12, 1.35], [2.39, 5.09, 4.08], [1.45, 8.33, 3.97], [7.46, 5.37, 1.4], [1.64, 7.97, 8.55], [4.48, 3.44, 5.44], [9.6, 6.99, 6.08], [7.05, 3.22, 3.83], [3.12, 5.04, 7.99], [1.95, 2.77, 10.66]]}}, "density": {"method": "The volume that VASP's r²SCAN+rVV10 gave after the learned potential's quench.", "known_error": "It was 4% from the measured density (root mean square) in 45 oxide glasses and dense films.", "g_per_cm3": 6.01}, "thermal_conductivity": {"method": "Calculated by the harmonic theory of Allen and Feldman, in r²SCAN+rVV10 without spin, by our plane-wave PAW DFT code. That relaxed the cell's atoms again at its volume, to 0.003 eV/Å, and found its force constants by perturbation theory, at 500 eV and Γ. They were interpolated to 4×4×4 wavevectors, with the long-ranged forces of the Born charges. A mode's diffusivity sums its couplings to the others by the heat flux, and we gave that sum's delta function a Gaussian's standard deviation of 1.1 meV, which is four spacings of the lower half of the modes. The modes have Bose–Einstein statistics, and the structure is frozen at every temperature. Anharmonicity, the long free paths of sound waves, any electrons' heat and a film's interfaces are left out.", "known_error": "It usually reads low, and it failed its check on films. For about 55 bulk oxide glasses at room temperature, it gave a median 0.8 of the measured value, and 0.65 to 1.1 for eight in ten. About a quarter of those were measured as diffusivities, which we multiplied by our own heat capacities. For 19 oxide and nitride films the median was 0.8 too, but that range was 0.5 to 1.6, and it predicted the changes between one laboratory's films no better than assuming none. In–Zn and In–Ga–Zn oxides read 0.45 to 0.75, and no oxide of Hf or Zr could be checked. Other temperatures are nearly unchecked, and the cold values can be much lower still, as Si₃N₄'s was at 100 K.", "at_300_k_w_per_m_k": 0.834, "along_x_y_and_z_at_300_k_w_per_m_k": [0.881, 0.801, 0.822], "by_temperature_w_per_m_k": {"100 K": 0.377, "150 K": 0.545, "200 K": 0.674, "250 K": 0.767, "300 K": 0.834, "400 K": 0.919, "500 K": 0.967, "600 K": 0.996}}, "dielectric_response": {"method": "Perturbation theory in r²SCAN+rVV10 by our DFT code, on a shifted 2×2×2 mesh, with the ions' part from the harmonic modes at Γ. One soft mode can dominate that part in a cell.", "known_error": "These weren't themselves checked against measurements. In 356 oxide cells both constants were a median 2% above those of a method in VASP, whose static constant erred by about 25% against measured oxides. That one was 1.6 to 1.8 times too high for five of nine films with much La or Zr, and only 0.4 to 0.6 of the four highest measured constants, those of Nb₂O₅, SrTa₂O₆, LaLuO₃ and a bismuth borate.", "electronic_dielectric_constant": 4.72, "static_dielectric_constant": 22.4, "mean_born_charges_e": {"Hf": 5.11, "La": 4.39, "O": -2.54, "Ti": 4.8}}, "notes_on_the_results": {"remarks": ["One melt gave no quench. The run was lost."]}, "run_times": ["r²SCAN+rVV10 relaxation, perturbation theory with a field and Allen–Feldman sums in our DFT code (98 atoms): 626 s on 16 vCPUs (AMD EPYC)."]}